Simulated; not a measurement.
{"formula": "LaCo3B", "space_group": "Imma", "property": "orbital make-up of the electronic states", "method": {"name": "r²SCAN, with Löwdin's projections of the states", "program": "our DFT code", "known_error": "In our tests on 61 crystals, our DFT code and VASP agreed within 0.05 eV on a centre and 1 point on a share nine times in ten, but another choice of orbitals often changes a share by 10 to 60% of itself, and typically moves a centre by 0.1 eV, or by 0.3 for an early metal's d and 0.7 for a metal's p."}, "notes": ["Our DFT code projects the states on free atoms' orbitals, made orthogonal by Löwdin's method, and our own script averages over energy, so counts and shares are approximate.", "A shell's centre is the mean energy of the middle 80% of its filled states, over all its element's atoms, and its marks are the means around their 10% and 90% points. Its count includes its share of the bonds, so a formally empty shell has one too.", "Energies are from the Fermi level, and states are counted down to −12 eV, or −17 for La 5d and B 2p. A shell may have gaps between its marks, so its centre is a mean and needn't be a level. Weight in a distant band can pull a mark far out, and the centre too.", "Densities of states are of both spins, and are converged to about 5%, except beside narrow peaks and in dips. Those at the Fermi level are averaged over about 0.1 eV, so beside a steep edge they take in its tail.", "The rest of the states lies in shells that aren't named, such as most elements' outer s, or in no orbital, as between the atoms. Most metals' empty p shells aren't projected on, so their neighbours' counts and shares take in part of that weight.", "The d shell of La is wide enough to take in part of the neighbours' states, so its weight in the filled states and at the Fermi level can be too high.", "The f shell of La is empty in the free atom, so its count is mixed in from other states, and its weight in the filled states and at the Fermi level depends much on the projection.", "The remaining notes are on the crystal's structure and ground state.", "r²SCAN puts the magnetic metals Cr, Fe and Co too low in energy beside many of their compounds, so one that has been made can seem unstable, most of all where that element is among its competing phases.", "r²SCAN can give a metal moments that are too large, or that the real one lacks, and can choose the wrong order."], "caution": "The crystal's structure or ground state is in some doubt; see the notes after the results.", "structure": {"cell": {"a": 5.057, "b": 7.7, "c": 7.552}, "sites": [["La", "4e", 0, 0.25, 0.4134], ["Co", "4a", 0, 0, 0], ["Co", "8g", 0.25, 0.6005, 0.25], ["B", "4e", 0, 0.25, 0.9043]], "relaxed_in": "r²SCAN", "starting_structure": "a guess, made by putting other elements into another crystal's structure, and relaxing or resizing it with learned potentials"}, "values": {"filled_shells": {"La 5d": {"electrons_per_atom": 2.3, "centre_eV": -2.54, "lower_mark_eV": -5.9, "upper_mark_eV": -0.6}, "La 4f": {"electrons_per_atom": 0.2, "centre_eV": -1.8, "lower_mark_eV": -4.3, "upper_mark_eV": -0.4}, "Co 3d": {"electrons_per_atom": 7.8, "centre_eV": -2.49, "lower_mark_eV": -4.4, "upper_mark_eV": -0.9}, "B 2p": {"electrons_per_atom": 2.8, "centre_eV": -3.84, "lower_mark_eV": -6.0, "upper_mark_eV": -1.0}}, "states_at_the_fermi_level_per_eV_per_atom": 0.61, "mean_states_per_eV_per_atom_in_ranges_from_the_fermi_level": {"−1.5 to 0 eV": 0.88, "−0.3 to 0 eV": 0.65, "0 to 0.3 eV": 0.82, "0 to 1.5 eV": 0.89}, "shares_at_the_fermi_level_percent": {"Co 3d": 61, "La 5d": 17, "B 2p": 10, "La 4f": 2, "the rest": 11}, "states_at_the_fermi_level_per_eV_per_atom_of_its_element": {"La 5d": 0.51, "La 4f": 0.064, "Co 3d": 0.62, "B 2p": 0.3}}, "ground_state": {"method": "r²SCAN", "program": "our DFT code", "energy_above_hull_meV_per_atom": 116, "magnetic_order": "ferromagnetic", "kind_of_order_is_decided_in_this_method": false}, "notes_on_the_results": {"notes": ["Within 1.5 eV of the Fermi level the density of states, per eV and atom and averaged over about 0.1 eV, is highest (1.48) at the lower end of that range. Within 1.5 eV of the Fermi level it is lowest (0.56) at the upper end of that range.", "The remaining notes are on the crystal's structure and ground state.", "Learned potentials relaxed some other structures of this formula and put them higher, and DFT didn't calculate them, so one may still be lower.", "The magnetic order is undecided, since the lowest states are too close to rank with confidence."]}, "run_times": {"this_property": ["Our DFT code, r²SCAN single point with density of states (10 atoms, 9×9×9 k-mesh, 16×16×16 k-mesh for the density of states, spin-polarised): 2.0 min on 16 vCPUs (AMD EPYC)."]}}